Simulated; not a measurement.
{"formula": "LaOCl", "space_group": "P4/nmm", "property": "relaxed structure and ground state", "method": {"name": "rVV10", "program": "VASP 6.6.1", "in_general": "The crystal is relaxed with density functional theory in VASP, a plane-wave PAW code, using rVV10, a nonlocal van der Waals functional, with spin. DFT starts from a learned potential's guess (PET-MAD or PET-OMat) where that lies near the starting structure, and from the starting structure too where the guess goes far. A few collinear magnetic orders are tried wherever a moment survives, and the relaxation keeps the starting symmetry unless such an order lowers it. All this is at 0 K, for perfectly ordered crystals, without zero-point energy, spin–orbit coupling or a Hubbard U. VASP gives the energies, forces and stresses, and our own optimiser moves the atoms and the cell, with the stress corrected for the finite cutoff."}, "values": {"volume_Å3_per_atom": 19.9, "density_g_per_cm3": 5.29, "formation_energy_eV_per_atom": -3.414, "band_gap_eV": 3.9, "least_direct_gap_eV": 3.9, "magnetic_order": "none"}, "structure": {"origin_choice": 2, "cell": {"a": 4.144, "c": 6.954}, "sites": [["La", "2c", 0.25, 0.25, 0.1764], ["O", "2a", 0.75, 0.25, 0], ["Cl", "2c", 0.25, 0.25, 0.6291]], "relaxed_in": "rVV10", "starting_structure": "a measured one from the Crystallography Open Database", "before_relaxation": {"space_group": "P4/nmm", "origin_choice": 2, "cell": {"a": 4.12, "c": 6.883}, "sites": [["La", "2c", 0.25, 0.25, 0.1756], ["O", "2a", 0.75, 0.25, 0], ["Cl", "2c", 0.25, 0.25, 0.6299]]}}, "measured": ["Measured at 293 K: a = 4.120 Å and c = 6.883 Å (Maslen et al., Acta Crystallographica B, 1996; COD 2101549). The relaxed volume is 2.2% larger. In the measured cell, the relaxed fractional coordinates put every atom within 0.01 Å of its measured place."], "notes_on_the_results": {"notes": ["Relaxed LaOCl: space group P4/nmm, 6 atoms in the primitive cell, 19.90 Å³ per atom, 5.29 g/cm³", "Neighbours: La has 4 O at 2.41 Å and 5 Cl (1 at 3.15 and 4 at 3.23 Å) [1 more Cl at 3.81 Å]. O has 4 La at 2.41 Å. Cl has 5 La (1 at 3.15 and 4 at 3.23 Å). The shortest La–La distance is 3.82 Å.", "Formation energy: −3.414 eV per atom, from double hcp La (space group P6_3/mmc), O₂ molecules and Cl₂ molecules.", "Magnetism: no moments survive from a start with parallel spins.", "Band gap (rVV10): 3.90 eV, direct, at Γ. The valence bands are as high at a point near k = (0.23, 0, 0.5), to within 0.01 eV. Here k is in the reciprocal axes of the conventional cell."]}, "run_times": {"this_calculation": ["VASP, rVV10 single point, 2 runs (6 atoms): 1.7 min (150 k-points) and 2.4 min (75 k-points, spin-polarised, light settings) on 16 vCPUs (AMD EPYC).", "The learned potential PET-OMat, finite-difference Hessian to precondition DFT's relaxation (6 atoms): 10 s on 4 vCPUs (AMD EPYC).", "VASP, rVV10 relaxation (6 atoms, 75 k-points, 4 steps): 4.5 min on 16 vCPUs (AMD EPYC).", "VASP, rVV10 single point with band energies (6 atoms, 72 k-points, bands at 90 k-points): 4.0 min on 16 vCPUs (AMD EPYC).", "Together these used 3.4 vCPU-hours."]}}